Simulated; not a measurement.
{"formula": "Ba4MgIn2", "space_group": "R-3m", "property": "electric field gradients and quadrupole couplings", "method": {"name": "r²SCAN", "program": "dft", "known_error": "In our tests on 74 crystals, 83 quadrupole couplings of various elements lay typically 10% from the measured ones, and within 25% four times in five, though small ones can be far off."}, "notes": ["The gradients are for atoms at rest. Vzz is the tensor's principal value of largest size. A coupling is the size of eQVzz/h, for the isotope's tabulated quadrupole moment Q (Stone, IAEA, INDC(NDS)-0833, 2021). A site's number counts its element's sites in the structure's order.", "Spin–orbit coupling is left out, which can move the gradients at and beside In. In our tests it moved some heavy elements' by next to nothing, and Bi's in Bi₂Se₃ by over half."], "caution": "Some of these results are doubtful; see the notes after them.", "values": {"sites": {"Ba1": {"Vzz_1e21_V_per_m2": -4.39, "asymmetry": 0.0, "isotope": "137Ba", "quadrupole_coupling_size_MHz": 25.0, "highest_NQR_line_MHz": 12.5}, "Ba2": {"Vzz_1e21_V_per_m2": 4.1, "asymmetry": 0.0, "isotope": "137Ba", "quadrupole_coupling_size_MHz": 23.4, "highest_NQR_line_MHz": 11.7}, "Mg": {"Vzz_1e21_V_per_m2": 0.02}, "In": {"Vzz_1e21_V_per_m2": 0.12, "asymmetry": 0.0, "Vzz_axis": "along c (towards a neighbouring Ba)", "isotope": "115In", "quadrupole_coupling_size_MHz": 2.28, "highest_NQR_line_MHz": 0.38}}}, "structure": {"cell": {"a": 6.035, "c": 29.458}, "sites": [["Ba", "6c", 0, 0, 0.1263], ["Ba", "6c", 0, 0, 0.3773], ["Mg", "3a", 0, 0, 0], ["In", "6c", 0, 0, 0.2532]], "relaxed_in": "r²SCAN", "starting_structure": "a calculated one from the Alexandria database"}, "ground_state": {"method": "r²SCAN", "program": "dft", "energy_above_hull_meV_per_atom": 71, "magnetic_order": "none"}, "notes_on_the_results": {"notes": ["At In, a coarser mesh of k-points changes the gradient by 6%.", "By Löwdin's projections, In's p orbital along the axis of Vzz holds 0.83 electrons, and the two across it 0.82 each on average. These counts move charge from anions to cations, so they compare only between sites with like neighbours, and to about 0.03 electron. In our tests an imbalance of under 0.2 electron followed the gradient poorly.", "At Ba1, Ba2 and Mg, a coarser mesh of k-points may change the gradient by up to a quarter, or by 0.04 × 10²¹ V/m² where it is small.", "At Mg the asymmetry comes out as 0.00, and 25Mg's coupling and highest NQR line as 0.117 and 0.035 MHz. Only Vzz is given as a value, and it shows only that the gradient is near zero, since in a metal so small a one may be mostly the k-mesh's noise."]}, "run_times": {"this_property": ["r²SCAN single point with electric field gradients, 2 runs (7 atoms): 12 s (784 k-points) and 14 s (1,372 k-points) on 16 vCPUs (AMD EPYC).", "r²SCAN single point (7 atoms, 256 k-points): 20 s on 4 vCPUs (AMD EPYC).", "Together these used 8.3 vCPU-minutes."]}}